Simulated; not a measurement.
{"formula": "Sc5Ge3", "space_group": "P6_3/mcm", "property": "orbital make-up of the electronic states", "method": {"name": "r²SCAN, with Löwdin's projections of the states", "program": "our DFT code", "known_error": "In our tests on 61 crystals, our DFT code and VASP agreed within 0.05 eV on a centre and 1 point on a share nine times in ten, but another choice of orbitals often changes a share by 10 to 60% of itself, and typically moves a centre by 0.1 eV, or by 0.3 for an early metal's d and 0.7 for a metal's p."}, "notes": ["Our DFT code projects the states on free atoms' orbitals, made orthogonal by Löwdin's method, and our own script averages over energy, so counts and shares are approximate.", "A shell's centre is the mean energy of the middle 80% of its filled states, over all its element's atoms, and its marks are the means around their 10% and 90% points. Its count includes its share of the bonds, so a formally empty shell has one too.", "Energies are from the Fermi level, and states are counted down to −17 eV. A shell may have gaps between its marks, so its centre is a mean and needn't be a level. Weight in a distant band can pull a mark far out, and the centre too.", "Densities of states are of both spins, and are converged to about 5%, except beside narrow peaks and in dips. Those at the Fermi level are averaged over about 0.1 eV, so beside a steep edge they take in its tail.", "The rest of the states lies in shells that aren't named, such as most elements' outer s, or in no orbital, as between the atoms. Most metals' empty p shells aren't projected on, so their neighbours' counts and shares take in part of that weight.", "The d shell of Sc is wide enough to take in part of the neighbours' states, so its weight in the filled states and at the Fermi level can be too high."], "structure": {"cell": {"a": 7.936, "c": 5.902}, "sites": [["Sc", "4d", "1/3", "2/3", 0], ["Sc", "6g", 0.2412, 0, 0.25], ["Ge", "6g", 0.6072, 0, 0.25]], "relaxed_in": "r²SCAN", "starting_structure": "a calculated one from the Materials Project"}, "values": {"filled_shells": {"Sc 3d": {"electrons_per_atom": 1.8, "centre_eV": -1.7, "lower_mark_eV": -5.5, "upper_mark_eV": -0.3}, "Ge 4s": {"electrons_per_atom": 1.4, "centre_eV": -8.69, "lower_mark_eV": -9.6, "upper_mark_eV": -6.5}, "Ge 4p": {"electrons_per_atom": 3.4, "centre_eV": -2.5, "lower_mark_eV": -4.1, "upper_mark_eV": -1.2}}, "states_at_the_fermi_level_per_eV_per_atom": 0.55, "mean_states_per_eV_per_atom_in_ranges_from_the_fermi_level": {"−1.5 to 0 eV": 0.6, "−0.3 to 0 eV": 0.49, "0 to 0.3 eV": 0.6, "0 to 1.5 eV": 0.88}, "shares_at_the_fermi_level_percent": {"Sc 3d": 89, "Ge 4p": 4, "the rest": 7}, "states_at_the_fermi_level_per_eV_per_atom_of_its_element": {"Sc 3d": 0.78, "Ge 4s": 0.005, "Ge 4p": 0.06}}, "ground_state": {"method": "r²SCAN", "program": "our DFT code", "energy_above_hull_meV_per_atom": 0, "magnetic_order": "none"}, "notes_on_the_results": {"notes": ["Within 1.5 eV of the Fermi level the density of states, per eV and atom and averaged over about 0.1 eV, is highest (1.29) at +1.05 eV. Within 1.5 eV of the Fermi level it is lowest (0.22) at −0.80 eV."]}, "run_times": {"this_property": ["Our DFT code, r²SCAN single point with density of states (16 atoms, 150 k-points, 1,100-point k-mesh for the density of states): 37 s on 16 vCPUs (AMD EPYC)."]}}